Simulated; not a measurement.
{"formula": "Co5Al", "space_group": "C2/m", "property": "plasma frequency and Fermi velocity", "method": {"name": "r²SCAN", "program": "The DFT code and BoltzTraP2 26.3.1", "known_error": "In our tests on 28 metals, its plasma frequencies missed the measured ones by 13% in the median and were mostly too high, most of all in the magnets Fe and FeSn, at 1.7 and 2.6 times the measured."}, "notes": ["BoltzTraP2 interpolated the bands from 2378 irreducible k-points. The sums over the Fermi surface are at 300 K, without spin–orbit coupling. The plasma frequency is Drude's, unscreened. All electrons are taken to have one mean free path λ, which isn't calculated. Correlations that make electrons heavier are left out.", "These are the figures of the magnetic order that is given, and can change much with that order.", "The remaining notes are on the crystal's structure and ground state.", "r²SCAN puts the magnetic metals Cr, Fe and Co too low in energy beside many of their compounds, so one that has been made can seem unstable, most of all where that element is among its competing phases.", "r²SCAN can give a metal moments that are too large, or that the real one lacks, and can choose the wrong order."], "values": {"plasma_frequency_eV": 6.15, "rms_fermi_velocity_1e5_m_per_s": 4.38, "resistivity_times_mean_free_path_1e-16_ohm_m2": 8.04, "lowest_plasma_frequency_eV": 5.91, "highest_plasma_frequency_eV": 6.36, "resistivity_times_mean_free_path_along_best_axis_1e-16_ohm_m2": 6.98, "resistivity_times_mean_free_path_along_worst_axis_1e-16_ohm_m2": 9.81, "spin_polarisation_of_current_percent": 67}, "structure": {"cell": {"a": 8.905, "b": 2.841, "c": 5.654, "beta": 108.46}, "sites": [["Co", "2a", 0, 0, 0], ["Co", "4i", 0.3281, 0, 0.6705], ["Co", "4i", 0.3337, 0, 0.1605], ["Al", "2c", 0, 0, 0.5]], "relaxed_in": "r²SCAN", "starting_structure": "a calculated one from the Alexandria database"}, "ground_state": {"method": "r²SCAN", "program": "dft", "energy_above_hull_meV_per_atom": 47, "magnetic_order": "ferromagnetic"}, "notes_on_the_results": {"notes": ["The plasma frequency is 6.36 eV at 17° from [10−1], 6.16 along b and 5.91 at 9° from [101], with a root mean square of 6.15.", "The resistivity times λ is 6.98 × 10⁻¹⁶ Ω m² along b, 7.80 at 19° from c and 9.81 at 19° from the normal to the bc plane, with a harmonic mean of 8.04.", "The mean plasma frequency is 5.62 eV for the majority spin and 2.49 eV for the minority spin, which add in squares. In these sums the two spins have 0.14 and 0.71 states per eV and atom, with root-mean-square velocities of 9.81 and 1.94 × 10⁵ m/s. With one relaxation time, the current's spin polarisation is 67%, in favour of the majority spin.", "The remaining notes are on the crystal's structure and ground state.", "The crystal's relaxation began in space group Cm with 6 atoms in the primitive cell, and ended within 0.03 Å of the higher symmetry of space group C2/m."]}, "run_times": {"this_property": ["r²SCAN single point with band energies, 9 runs (6 atoms, 1,620 k-points, spin-polarised): from 21 s (bands at 320 k-points) to 29 s (bands at 595 k-points) on 16 vCPUs (AMD EPYC), summing to 3.8 min.", "BoltzTraP2, band interpolation and Boltzmann transport, 3 runs (6 atoms, 12 bands): from 26 s (314 irreducible k-points) to 55 s (2,378 irreducible k-points) on 4 vCPUs (AMD EPYC), summing to 1.9 min.", "Together these used 69 vCPU-minutes."]}}